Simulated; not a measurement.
{"formula": "Sc3MnRu4", "space_group": "P4/mmm", "property": "Bader charges", "method": {"name": "r²SCAN, with Bader's analysis of the density", "program": "our DFT code", "known_error": "In our tests on over 100 crystals, our DFT code's and VASP's mean charges of an element differed by 0.01 e in the median, and by about 0.3 e at most, in perchlorates, where our DFT code's match a calculation with all the electrons."}, "notes": ["Sites are numbered by element in the order of the structure's list, and are given only where an element's atoms differ by 0.05 e or more.", "A Bader charge is not an oxidation state: in a salt it's usually smaller, and in an alloy it also counts how the atoms share the space.", "Our own script averages the atoms' charges, and gives any maximum of the density on a bond between two like atoms of a non-metal or metalloid to those atoms.", "Electrons between the atoms, as in an electride, count as an atom's unless the density has a maximum there.", "The remaining notes are on the crystal's structure and ground state.", "r²SCAN can give a metal moments that are too large, or that the real one lacks, and can choose the wrong order."], "structure": {"cell": {"a": 3.15, "c": 12.536}, "sites": [["Sc", "1a", 0, 0, 0], ["Sc", "2g", 0, 0, 0.2545], ["Mn", "1b", 0, 0, 0.5], ["Ru", "2h", 0.5, 0.5, 0.1291], ["Ru", "2h", 0.5, 0.5, 0.3889]], "relaxed_in": "r²SCAN", "starting_structure": "a calculated one from the Alexandria database"}, "values": {"mean_charges_e": {"Sc": 1.48, "Mn": 0.65, "Ru": -1.27}, "charges_of_unlike_sites_e": {"Ru1": -1.5, "Ru2": -1.05}, "mean_basin_volumes_Å3": {"Sc": 9.9, "Mn": 10.9, "Ru": 21.0}}, "ground_state": {"method": "r²SCAN", "program": "our DFT code", "energy_above_hull_meV_per_atom": 28, "magnetic_order": "antiferromagnetic"}, "run_times": {"this_property": ["Our DFT code, r²SCAN single point with Bader charges (16 atoms, 392 k-points, spin-polarised): 36 s on 16 vCPUs (AMD EPYC)."]}}